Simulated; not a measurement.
{"formula": "Ni2PtP", "space_group": "Cmcm", "property": "relaxed structure and formation energy", "method": {"name": "r²SCAN", "program": "our DFT code", "known_error": "On compounds other than oxides and halides in our tests, it missed measured formation enthalpies by 0.06 eV per atom and volumes by 1.6% on average. Its competing phases and elements may have used any of our builds. Put on one zero, their energies agreed within 0.13 meV per atom in nine of ten, but about one magnetic run in fifty ended in another state."}, "notes": ["A learned potential took the relaxation's first steps, and DFT finished it. No distortion of lower symmetry was looked for, except any that an order of spins or orbitals brings, so the crystal may be unstable against one.", "The values with spin–orbit coupling rest on a further run, with no atom moved. All the others leave it out. In our tests on six compounds, our DFT code and VASP differed by 0.01 eV per atom on average in the coupling's effect on the formation energy.", "The hull is built from a list of measured and predicted phases of these elements, in the same method. Most of those were relaxed by a learned potential and then loosely by DFT, which in a few left the potential's cell as it was.", "In our tests the cohesive energies of 22 transition metals missed by 0.4 eV per atom on average, and a compound carries its elements' errors in proportion.", "The states at the Fermi level are averaged over about 0.1 eV.", "The formation energy is relative to ferromagnetic fcc Ni, fcc Pt and black P (measured enthalpies usually start from red P or else from white P, which lies higher).", "Our list of phases has no other structure of this formula, so none was compared."], "structure": {"cell": {"a": 3.483, "b": 8.255, "c": 6.612}, "sites": [["Ni", "8f", 0, 0.1472, 0.055], ["Pt", "4c", 0, 0.4469, 0.25], ["P", "4c", 0, 0.735, 0.25]], "relaxed_in": "r²SCAN", "before_relaxation": {"source": "a calculated one from the Alexandria database", "space_group": "Cmcm", "cell": {"a": 3.507, "b": 8.35, "c": 6.682}, "sites": [["Ni", "8f", 0, 0.1471, 0.0547], ["Pt", "4c", 0, 0.4467, 0.25], ["P", "4c", 0, 0.735, 0.25]]}}, "values": {"formation_energy_eV_per_atom": -0.454, "energy_above_hull_meV_per_atom": 0, "cohesive_energy_eV_per_atom": 5.05, "band_gap_eV": 0.0, "states_at_fermi_level_per_eV_per_atom": 0.38, "unenhanced_sommerfeld_coefficient_mJ_per_K2_per_mol_of_atoms": 0.89, "density_g_per_cm3": 12.0, "volume_Å3_per_atom": 11.88, "magnetic_order": "none", "formation_energy_with_spin_orbit_eV_per_atom": -0.439, "band_gap_with_spin_orbit_eV": 0.0, "states_at_fermi_level_with_spin_orbit_per_eV_per_atom": 0.39, "dimensions_of_bonding": 3, "is_polar": false, "nearest_neighbours_Å": {"Ni–P": 2.24, "Pt–P": 2.38}, "neighbours": {"Ni": "3 P (1 at 2.24 and 2 at 2.28 Å), 4 Ni (3 at 2.54 and 1 at 2.58 Å) and 5 Pt (2 at 2.73, 2 at 2.78 and 1 at 2.79 Å)", "Pt": "3 P (1 at 2.38 and 2 at 2.47 Å) and 10 Ni (4 at 2.73, 4 at 2.78 and 2 at 2.79 Å)", "P": "6 Ni (2 at 2.24 and 4 at 2.28 Å) and 3 Pt (1 at 2.38 and 2 at 2.47 Å)"}, "shortest_distances_of_other_pairs_Å": {"Pt–Pt": 3.42}, "lowest_mixture_of_other_formulas": [{"formula": "Ni3P", "space_group": "I-4", "share_of_atoms": 0.647, "formation_energy_eV_per_atom": -0.438, "structure_is_from": "the Materials Project"}, {"formula": "Pt5P2", "space_group": "C2/c", "share_of_atoms": 0.309, "formation_energy_eV_per_atom": -0.445, "structure_is_from": "the Materials Project"}, {"formula": "NiPt2", "space_group": "I4/mmm", "share_of_atoms": 0.044, "formation_energy_eV_per_atom": -0.125, "structure_is_from": "Alexandria"}], "energy_above_that_mixture_meV_per_atom": -28}, "notes_on_the_results": {"notes": ["Through its 3 P, Ni shares edges with 3 Ni and 1 Pt, and corners with 9 Ni (Ni–P–Ni 99 to 143°) and 7 Pt. Through its 3 P, Pt shares edges with 2 Ni, and corners with 14 Ni and 6 Pt (Pt–P–Pt 90 to 135°).", "The relaxed crystal is itself among the listed phases, one built by analogy with a form of Ni₂PdP.", "No lower state came from starting with parallel spins."]}, "run_times": {"relaxation_and_ground_state": ["The learned potential PET-OMat, first guess at the structure, which DFT may not use (8 atoms): 12 s on 4 vCPUs (AMD EPYC).", "Our DFT code, r²SCAN single point, 5 runs (8 atoms): from 11 s (400 k-points, light settings) to 27 s (1,024 k-points) on 4 vCPUs (AMD EPYC), summing to 84 s.", "Our DFT code, r²SCAN relaxation (8 atoms, 432 k-points, 6 steps): 9 s on 16 vCPUs (AMD EPYC).", "Our DFT code, r²SCAN single point with band energies (8 atoms, 480 k-points, bands at 396 k-points): 9 s on 16 vCPUs (AMD EPYC).", "Our DFT code, r²SCAN single point with density of states (8 atoms, 300 k-points, 2,400-point k-mesh for the density of states): 9 s on 16 vCPUs (AMD EPYC).", "Our DFT code, r²SCAN+SOC single point with density of states (8 atoms, 300 k-points, 2,400-point k-mesh for the density of states): 28 s on 16 vCPUs (AMD EPYC).", "Together these used 21 vCPU-minutes."]}}